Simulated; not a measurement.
{"formula": "RbNa2MnCl6", "space_group": "P1", "property": "magnetic ground state among collinear orders", "method": {"name": "r²SCAN+U+rVV10 (U = 1.7 eV on Mn)", "program": "dft", "known_error": "On oxides and halides with a U in our tests, it told rightly whether a magnet has a net moment or is an antiferromagnet in 158 of 184, missed measured ordered moments by 0.3 μB on average, and gave an order to 10 of 11 that really have none. Its competing phases and elements may have used any of our builds. Put on one zero, their energies agreed within 0.13 meV per atom in nine of ten, but about one magnetic run in fifty ended in another state."}, "notes": ["The moments are spins alone, and a site's is that within a sphere whose radius is about 0.4 of its atom's shortest bond.", "A label such as Cl1 counts that element's sites, in the structure's order.", "In our tests on five chlorides and bromides, the gap in r²SCAN with a U was up to 1.5 eV too narrow."], "caution": "Some of these results are doubtful; see the notes after them.", "values": {"magnetic_order": "ferromagnetic", "kind_of_order_is_decided_in_this_method": false, "net_moment_μB_per_formula_unit": 4.0, "magnetisation_T": 0.18, "site_moments_μB": {"Mn": 3.81, "Cl1": -0.05, "Cl2": -0.04, "Cl3": 0.04, "Cl4": 0.04, "Cl5": -0.06, "Cl6": -0.04}, "list_of_orders": [{"order": "parallel spins", "energy_meV_per_magnetic_atom": 0}, {"order": "spins opposed in none of the Mn–Mn pairs at 6.73 Å, all at 6.91 Å and none at 7.29 Å", "energy_meV_per_magnetic_atom": 0.5}, {"order": "spins opposed in all of the Mn–Mn pairs at 6.73 Å, none at 6.91 Å and all at 7.29 Å", "energy_meV_per_magnetic_atom": 0.7}, {"order": "spins opposed in none of the Mn–Mn pairs at 6.73 Å, none at 6.91 Å and all at 7.29 Å", "energy_meV_per_magnetic_atom": 0.7}]}, "structure": {"cell": {"a": 6.731, "b": 6.911, "c": 7.352, "alpha": 89.7, "beta": 62.16, "gamma": 63.04}, "sites": [["Rb", "1a", 0, 0, 0], ["Na", "1a", 0.5697, 0.7231, 0.176], ["Na", "1a", 0.6117, 0.178, 0.5994], ["Mn", "1a", 0.9472, 0.5211, 0.5965], ["Cl", "1a", 0.1039, 0.5318, 0.8198], ["Cl", "1a", 0.1043, 0.7302, 0.3836], ["Cl", "1a", 0.3954, 0.1392, 0.3822], ["Cl", "1a", 0.5517, 0.9109, 0.8511], ["Cl", "1a", 0.7112, 0.3793, 0.8365], ["Cl", "1a", 0.8086, 0.4523, 0.378]], "relaxed_in": "r²SCAN+U+rVV10 (U = 1.7 eV on Mn)", "starting_structure": "a calculated one from the Alexandria database"}, "ground_state": {"method": "r²SCAN+U+rVV10", "program": "dft", "energy_above_hull_meV_per_atom": 87}, "notes_on_the_results": {"notes": ["By their coarse meshes of k-points, the list's energies can be several meV off.", "The lowest orders that were compared lie within 1 meV per magnetic atom of each other, so in this method the crystal would order only below about 10 K, if at all, unless other pairs of spins couple more strongly.", "The magnetic order is undecided, since the lowest states are too close to rank with confidence. One of them has opposed spins and no net moment, and the values are for another.", "This is the lowest state found from eight collinear starts. The list's distances and energies, per Mn, are from rougher runs with fewer k-points, on the structure relaxed from parallel spins. With the full k-points, and relaxed only where that promised a gain, the best other state lies 0.5 meV per Mn higher. The gap depends on the order: in r²SCAN+U+rVV10 and on the same k-points, another state, with opposed spins and no net moment, has a gap that is 0.09 eV wider. The list leaves out further states, from +0.9 up.", "The electrons with a U may settle in several states, and this is the lowest that a search found in this cell."]}}